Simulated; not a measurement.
{"formula": "YbMnSi", "space_group": "Pnma", "property": "orbital make-up of the electronic states", "method": {"name": "r²SCAN, with Löwdin's projections of the states", "program": "our DFT code", "known_error": "In our tests on 61 crystals, our DFT code and VASP agreed within 0.05 eV on a centre and 1 point on a share nine times in ten, but another choice of orbitals often changes a share by 10 to 60% of itself, and typically moves a centre by 0.1 eV, or by 0.3 for an early metal's d and 0.7 for a metal's p."}, "notes": ["Our DFT code projects the states on free atoms' orbitals, made orthogonal by Löwdin's method, and our own script averages over energy, so counts and shares are approximate.", "A shell's centre is the mean energy of the middle 80% of its filled states, over all its element's atoms, and its marks are the means around their 10% and 90% points. Its count includes its share of the bonds, so a formally empty shell has one too.", "Energies are from the Fermi level, and states are counted down to −12 eV, or −17 for Yb 5d and Si 3p. A shell may have gaps between its marks, so its centre is a mean and needn't be a level. Weight in a distant band can pull a mark far out, and the centre too.", "Densities of states are of both spins, and are converged to about 5%, except beside narrow peaks and in dips. Those at the Fermi level are averaged over about 0.1 eV, so beside a steep edge they take in its tail.", "The rest of the states lies in shells that aren't named, such as most elements' outer s, or in no orbital, as between the atoms. Most metals' empty p shells aren't projected on, so their neighbours' counts and shares take in part of that weight.", "The d shell of Yb is wide enough to take in part of the neighbours' states, so its weight in the filled states and at the Fermi level can be too high.", "These states are calculated without spin–orbit coupling, which would split Yb 4f.", "The remaining notes are on the crystal's structure and ground state.", "r²SCAN binds trivalent Yb too weakly, by about 0.6 eV for each Yb atom beyond its usual error, and divalent YbCl₂ by 0.4, in our tests against measurement. It also puts Yb's filled 4f levels too high, which narrows the gap of a compound of divalent Yb or closes it.", "r²SCAN can give a metal moments that are too large, or that the real one lacks, and can choose the wrong order.", "r²SCAN's large moments on Mn made several metals' volumes over 5% too large in our tests."], "caution": "The crystal's structure or ground state is in some doubt; see the notes after the results.", "values": {"filled_shells": {"Yb 5d": {"electrons_per_atom": 2.0, "centre_eV": -3.44, "lower_mark_eV": -8.1, "upper_mark_eV": -0.7}, "Yb 4f": {"electrons_per_atom": 13.7, "centre_eV": -0.32, "lower_mark_eV": -0.4, "upper_mark_eV": -0.2}, "Mn 3d": {"electrons_per_atom": 5.5, "centre_eV": -3.22, "lower_mark_eV": -4.3, "upper_mark_eV": -1.2}, "Si 3p": {"electrons_per_atom": 3.3, "centre_eV": -2.61, "lower_mark_eV": -4.6, "upper_mark_eV": -1.0}}, "states_at_the_fermi_level_per_eV_per_atom": 0.71, "mean_states_per_eV_per_atom_in_ranges_from_the_fermi_level": {"−1.5 to 0 eV": 3.5, "−0.3 to 0 eV": 6.54, "0 to 0.3 eV": 0.54, "0 to 1.5 eV": 0.83}, "shares_at_the_fermi_level_percent": {"Yb 4f": 69, "Mn 3d": 12, "Yb 5d": 9, "Si 3p": 6, "the rest": 3}, "states_at_the_fermi_level_per_eV_per_atom_of_its_element": {"Yb 5d": 0.2, "Yb 4f": 1.47, "Mn 3d": 0.25, "Si 3p": 0.13}}, "structure": {"cell": {"a": 7.057, "b": 4.204, "c": 7.734}, "sites": [["Yb", "4c", 0.0131, 0.25, 0.1858], ["Mn", "4c", 0.1425, 0.25, 0.5649], ["Si", "4c", 0.2817, 0.25, 0.8892]], "relaxed_in": "r²SCAN", "starting_structure": "a measured one from the Crystallography Open Database"}, "ground_state": {"method": "r²SCAN", "program": "our DFT code", "energy_above_hull_meV_per_atom": null, "magnetic_order": "antiferromagnetic"}, "notes_on_the_results": {"notes": ["Within 1.5 eV of the Fermi level the density of states, per eV and atom and averaged over about 0.1 eV, is highest (15.66) at −0.35 eV. It stays above half of that from −0.47 to −0.18 eV. Within 1.5 eV of the Fermi level it is lowest (0.17) at −0.65 eV.", "The remaining notes are on the crystal's structure and ground state.", "Its volume ends 7% larger than in the measured structure from which it began, which is beyond the usual error.", "Learned potentials relaxed some other structures of this formula and put them higher, and DFT didn't calculate them, so one may still be lower."]}, "run_times": {"this_property": ["Our DFT code, r²SCAN single point with density of states (12 atoms, 225 k-points, 1,440-point k-mesh for the density of states, spin-polarised): 4.2 min on 16 vCPUs (AMD EPYC)."]}}